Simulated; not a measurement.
{"formula": "Y3ScAg2", "space_group": "P4/mmm", "property": "orbital make-up of the electronic states", "method": {"name": "r²SCAN, with Löwdin's projections of the states", "program": "our DFT code", "known_error": "In our tests on 61 crystals, our DFT code and VASP agreed within 0.05 eV on a centre and 1 point on a share nine times in ten, but another choice of orbitals often changes a share by 10 to 60% of itself, and typically moves a centre by 0.1 eV, or by 0.3 for an early metal's d and 0.7 for a metal's p."}, "notes": ["Our DFT code projects the states on free atoms' orbitals, made orthogonal by Löwdin's method, and our own script averages over energy, so counts and shares are approximate.", "A shell's centre is the mean energy of the middle 80% of its filled states, over all its element's atoms, and its marks are the means around their 10% and 90% points. Its count includes its share of the bonds, so a formally empty shell has one too.", "Energies are from the Fermi level, and states are counted down to −12 eV, or −17 for Y 4d and Sc 3d. A shell may have gaps between its marks, so its centre is a mean and needn't be a level. Weight in a distant band can pull a mark far out, and the centre too.", "Densities of states are of both spins, and are converged to about 5%, except beside narrow peaks and in dips. Those at the Fermi level are averaged over about 0.1 eV, so beside a steep edge they take in its tail.", "The rest of the states lies in shells that aren't named, such as most elements' outer s, or in no orbital, as between the atoms. Most metals' empty p shells aren't projected on, so their neighbours' counts and shares take in part of that weight.", "The d shells of Y and Sc are wide enough to take in part of the neighbours' states, so their weight in the filled states and at the Fermi level can be too high.", "The remaining notes are on the crystal's structure and ground state.", "r²SCAN can give a metal moments that are too large, or that the real one lacks, and can choose the wrong order."], "structure": {"cell": {"a": 3.59, "c": 12.049}, "sites": [["Y", "1a", 0, 0, 0], ["Y", "2g", 0, 0, 0.3041], ["Sc", "1d", 0.5, 0.5, 0.5], ["Ag", "2h", 0.5, 0.5, 0.1554]], "relaxed_in": "r²SCAN", "starting_structure": "a calculated one from the Alexandria database"}, "values": {"filled_shells": {"Y 4d": {"electrons_per_atom": 2.2, "centre_eV": -1.48, "lower_mark_eV": -4.6, "upper_mark_eV": -0.3}, "Sc 3d": {"electrons_per_atom": 1.7, "centre_eV": -0.8, "lower_mark_eV": -1.8, "upper_mark_eV": -0.2}, "Ag 4d": {"electrons_per_atom": 9.7, "centre_eV": -5.27, "lower_mark_eV": -5.6, "upper_mark_eV": -4.8}}, "states_at_the_fermi_level_per_eV_per_atom": 0.78, "mean_states_per_eV_per_atom_in_ranges_from_the_fermi_level": {"−1.5 to 0 eV": 0.8, "−0.3 to 0 eV": 0.74, "0 to 0.3 eV": 0.81, "0 to 1.5 eV": 1.07}, "shares_at_the_fermi_level_percent": {"Y 4d": 58, "Sc 3d": 19, "Ag 4d": 2, "the rest": 21}, "states_at_the_fermi_level_per_eV_per_atom_of_its_element": {"Y 4d": 0.91, "Sc 3d": 0.88, "Ag 4d": 0.051}}, "ground_state": {"method": "r²SCAN", "program": "our DFT code", "energy_above_hull_meV_per_atom": 35, "magnetic_order": "antiferromagnetic"}, "notes_on_the_results": {"notes": ["Within 1.5 eV of the Fermi level the density of states, per eV and atom and averaged over about 0.1 eV, is highest (1.38) at +0.60 eV. Within 1.5 eV of the Fermi level it is lowest (0.40) at the lower end of that range."]}, "run_times": {"this_property": ["Our DFT code, r²SCAN single point with density of states, 2 runs (12 atoms, 300 k-points, 972-point k-mesh for the density of states, spin-polarised): 50 to 83 s each on 16 vCPUs (AMD EPYC)."]}}